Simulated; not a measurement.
{"formula": "K2Pt(NO2)3Cl3", "space_group": "P2_1/m", "property": "electric field gradients and quadrupole couplings", "method": {"name": "r²SCAN", "program": "dft", "known_error": "In our tests on 74 crystals, 83 quadrupole couplings of various elements lay typically 10% from the measured ones, and within 25% four times in five, though small ones can be far off."}, "notes": ["The gradients are for atoms at rest. Vzz is the tensor's principal value of largest size. A coupling is the size of eQVzz/h, for the isotope's tabulated quadrupole moment Q (Stone, IAEA, INDC(NDS)-0833, 2021). A site's number counts its element's sites in the structure's order.", "Spin–orbit coupling is left out, which can move the gradients at and beside Pt. In our tests it moved some heavy elements' by next to nothing, and Bi's in Bi₂Se₃ by over half.", "The remaining notes are on the crystal's structure and ground state.", "In our tests on compounds of Rh, Ir, Pd, Pt or Au with oxygen or a halogen, the gap in r²SCAN was typically 30 to 50% narrower than HSE06's, which may itself be too wide."], "caution": "Some of these results are doubtful; see the notes after them.", "structure": {"cell": {"a": 6.545, "b": 7.608, "c": 10.96, "beta": 100.12}, "sites": [["K", "2e", 0.1193, 0.25, 0.1151], ["K", "2e", 0.7048, 0.25, 0.463], ["Pt", "2e", 0.393, 0.25, 0.755], ["N", "2e", 0.5726, 0.25, 0.9316], ["N", "4f", 0.1995, 0.0559, 0.8005], ["Cl", "2e", 0.2058, 0.25, 0.5477], ["Cl", "4f", 0.3867, 0.5273, 0.3027], ["O", "2e", 0.4917, 0.25, 0.0237], ["O", "2e", 0.7589, 0.25, 0.9348], ["O", "4f", 0.1411, 0.0628, 0.9], ["O", "4f", 0.1477, 0.5611, 0.7255]], "relaxed_in": "r²SCAN", "starting_structure": "a calculated one from the Materials Project"}, "values": {"sites": {"K1": {"Vzz_1e21_V_per_m2": -0.51, "asymmetry": 0.84, "isotope": "39K", "quadrupole_coupling_size_MHz": 0.739, "highest_NQR_line_MHz": 0.411}, "K2": {"Vzz_1e21_V_per_m2": -0.67, "asymmetry": 0.61, "isotope": "39K", "quadrupole_coupling_size_MHz": 0.983, "highest_NQR_line_MHz": 0.521}, "Pt": {"Vzz_1e21_V_per_m2": null}, "N1": {"Vzz_1e21_V_per_m2": -4.73, "asymmetry": 0.2, "isotope": "14N", "quadrupole_coupling_size_MHz": 2.34, "highest_NQR_line_MHz": 1.87}, "N2": {"Vzz_1e21_V_per_m2": -4.76, "asymmetry": 0.19, "isotope": "14N", "quadrupole_coupling_size_MHz": 2.35, "highest_NQR_line_MHz": 1.88}, "Cl1": {"Vzz_1e21_V_per_m2": 23.8, "asymmetry": 0.08, "Vzz_axis": "towards a neighbouring Pt", "isotope": "35Cl", "quadrupole_coupling_size_MHz": 47.1, "highest_NQR_line_MHz": 23.6}, "Cl2": {"Vzz_1e21_V_per_m2": 23.0, "asymmetry": 0.07, "Vzz_axis": "towards a neighbouring Pt", "isotope": "35Cl", "quadrupole_coupling_size_MHz": 45.5, "highest_NQR_line_MHz": 22.8}, "O1": {"Vzz_1e21_V_per_m2": -19.9, "asymmetry": 0.71, "isotope": "17O", "quadrupole_coupling_size_MHz": 12.3, "highest_NQR_line_MHz": 3.43}, "O2": {"Vzz_1e21_V_per_m2": -20.8, "asymmetry": 0.62, "isotope": "17O", "quadrupole_coupling_size_MHz": 12.9, "highest_NQR_line_MHz": 3.62}, "O3": {"Vzz_1e21_V_per_m2": -19.9, "asymmetry": 0.7, "isotope": "17O", "quadrupole_coupling_size_MHz": 12.3, "highest_NQR_line_MHz": 3.42}, "O4": {"Vzz_1e21_V_per_m2": -20.3, "asymmetry": 0.69, "isotope": "17O", "quadrupole_coupling_size_MHz": 12.6, "highest_NQR_line_MHz": 3.51}}}, "ground_state": {"method": "r²SCAN", "program": "dft", "energy_above_hull_meV_per_atom": 5, "magnetic_order": "none"}, "notes_on_the_results": {"notes": ["In 10²¹ V/m², Vzz comes out as −1.73 (asymmetry 0.02) at Pt. That isn't given as a value, since it's what is left of large parts that cancel, on which our codes have disagreed.", "By Löwdin's projections, Cl1's p orbital along the axis of Vzz holds 1.59 electrons, and the two across it 1.97 each on average; Cl2's p orbital along the axis of Vzz holds 1.60 electrons, and the two across it 1.97 each on average. These counts move charge from anions to cations, so they compare only between sites with like neighbours, and to about 0.03 electron. In our tests such counts followed large changes of a gradient, but not always those of about 10%.", "Where the asymmetry is near 1, Vzz's sign and axis say little."]}, "run_times": {"this_property": ["r²SCAN single point with electric field gradients (30 atoms, 80 k-points): 10 s on 16 vCPUs (AMD EPYC).", "r²SCAN single point (30 atoms, 80 k-points): 26 s on 16 vCPUs (AMD EPYC).", "Together these used 9.6 vCPU-minutes."]}}